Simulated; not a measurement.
{"formula": "LiVO2(TeO3)", "space_group": "P2_12_12_1", "property": "point defect", "of": {"defect": "Si on V's site"}, "method": {"name": "r²SCAN supercell at one k-point, searched from several starting structures in PBEsol, relaxed in VASP, given its energies by single points in our DFT code, corrected for its size, and set against HSE06's band edges", "program": "VASP 6.6.1 for the supercells' structures, with our DFT code for their energies, our DFT code for the band edges and the permittivity, and pydefect 0.10.1 for the correction", "known_error": "Twenty-four acceptors' levels were 0.26 eV from measured ones on average, and mostly too deep, and localised holes were up to 0.8 eV too deep; formation energies were 0.5 eV off for Schottky and Frenkel pairs, nearly all in halides, and a like calculation of neutral oxygen vacancies was 0.8 eV off. All those tests but the oxygen vacancies' had VASP's energies for the supercells, and not our DFT code's. The cells weren't relaxed again in our DFT code, which would usually change the energies only slightly. A capture's relaxation and emission peak are more sensitive to that."}, "notes": ["Charges from +1 to −1 were calculated, in a supercell of 64 atoms whose images lie 9.8 Å apart. There, at one mean-value k-point, away from Γ, VASP relaxed nine defect structures with PBEsol, and then, with r²SCAN, the best at each charge that the defect held. A relaxation stops, often at its first step in the second functional, once it is predicted to gain under 4 meV more in the first or 8 meV in the second, and that gain is counted. One that runs out of steps may have up to 50 meV left. The size correction (after Kumagai and Oba) uses a static permittivity of 11 to 21 by axis.", "This Si has no valence electron left to give once the defect's charge is −1, so at +1 the further holes are on the host's atoms. Only the nearest neighbours are listed, so longer bonds may be left out. In such a compound of V, HSE06's gap may be too wide as well as too narrow, and the levels' depths err with it. The edges' error also passes into the formation energies of charged states, and of those with a shallow or localised carrier.", "The remaining notes are on the crystal's structure and ground state.", "In a chromate or an alkali metal's vanadate, the gap in r²SCAN can be too wide, as four were by 15 to 23% in our tests."], "caution": "Some of these results are doubtful; see the notes after them.", "structure": {"cell": {"a": 5.132, "b": 8.331, "c": 9.577}, "sites": [["Li", "4a", 0.037, 0.1195, 0.0262], ["V", "4a", 0.0419, 0.4767, 0.1482], ["Te", "4a", 0.037, 0.1845, 0.6466], ["O", "4a", 0.1589, 0.508, 0.3094], ["O", "4a", 0.1647, 0.0238, 0.5312], ["O", "4a", 0.1843, 0.6758, 0.0811], ["O", "4a", 0.2156, 0.1006, 0.8077], ["O", "4a", 0.2124, 0.3244, 0.0897]], "relaxed_in": "r²SCAN", "starting_structure": "a calculated one from the Materials Project"}, "values": {"host_band_gap_eV": 4.02, "stable_charges": [1, 0, -1], "transition_levels": [{"charges": "+1/0", "above_valence_band_eV": null, "below_conduction_band_eV": null}, {"charges": "0/-1", "above_valence_band_eV": 1.58, "below_conduction_band_eV": 2.43, "kind": "hole localised at the defect"}], "formation_energy_with_fermi_level_at_valence_band_top_eV": {"+1": null, "0": 2.04, "-1": 3.62}, "formation_energy_with_fermi_level_in_mid_gap_eV": 1.62, "growth_for_these_energies": {"favours_the_defect": "most", "chemical_potentials_from_elements_at_0_K_eV": {"Si": -6.86, "V": -6.12}, "in_equilibrium_with": ["O₂ gas at 1000 K and 1 bar", "solid TeO₂ from the Materials Project", "solid SiO₂ from the Materials Project", "solid Li₃VO₄ from the Materials Project"]}, "unpaired_electrons": {"+1": null, "0": 1, "-1": 0}, "capture_of_a_carrier": {"charge_before": 0, "captures": "electron", "zero_phonon_line_eV": 2.43, "relaxation_energy_eV": 1.2, "mean_phonon_energy_meV": 64, "huang_rhys_factor": 18.7, "classical_barrier_to_nonradiative_capture_eV": 0.32, "emission_peak_if_radiative_eV": 1.24, "emission_width_at_300_K_eV": 0.71}}, "ground_state": {"method": "r²SCAN", "program": "our DFT code", "energy_above_hull_meV_per_atom": 0, "magnetic_order": "none"}, "notes_on_the_results": {"notes": ["Aligned by the mean electrostatic potential, HSE06's valence-band top lies 0.52 eV below r²SCAN's, and its conduction-band bottom 0.55 eV above r²SCAN's, whose gap is 2.95 eV with the supercell's settings. These values leave out spin–orbit coupling, which hardly changes the ground state's gap. Unless it is said below, a deep level stays put while those edges move, so its depth changes by that edge's shift.", "The formation energies and levels are from single points in our DFT code with r²SCAN, at the same k-point, on the structures that VASP relaxed: the perfect cell's and the defect's at charges of +1, 0 and −1, and also as the trapped hole distorts it. The elements' energies are our DFT code's too, as the chemical potentials are. The structures, the spins, the orbitals that decide which states count and the relaxation that follows a capture are VASP's. So are r²SCAN's own gap and band edges above, and the energy by which the perfect crystal traps a carrier, which therefore compares only roughly with the energies here.", "The level (+1/0) isn't settled, since if the localised hole comes out too deep, it comes out too near the valence band. At the level (0/−1) the hole is localised on a single O (one with 2 Li and 1 Si neighbours). Its energy is taken from the orbital that it empties, in the distorted cell with that orbital filled, since r²SCAN would spread it out, and moves with the valence-band top from r²SCAN to HSE06.", "At a charge of −1, it has 5 O at 1.61 to 1.90 Å, where V had 5 O at 1.64 to 2.06 Å. At a charge of +1, it has 5 O at 1.67 to 1.87 Å, where V had 5 O at 1.64 to 2.06 Å, and one O atom has moved 0.9 Å towards the defect's site. At a charge of 0 the defect has the localised hole. 77% of its orbital is on one O, with 10% on another O nearby. The first O's bond to Si, of 1.61 Å, lengthens by 0.05 Å, and its 2 bonds to Li, of 1.94 Å, lengthen by between 0.08 and 0.12 Å. The O moves 0.23 Å relative to those neighbours. Another bond of 2.45 Å, between one O and one Te, shortens by 0.24 Å.", "At a charge of 0 the defect can capture an electron from the conduction-band bottom, which frees 2.43 eV. The atoms then move, by 3.5 amu^½ Å in mass-weighted distance, and give 1.20 eV to phonons, so the emission peaks at 1.24 eV. Of that relaxation, 0.35 eV is the correction for the cell's size, mostly for the ions' polarisation beyond it. The motion and its forces are only those within the cell. By the forces that set off that motion, the phonons' mean energy is 64 meV, and so the Huang–Rhys factor is 19. That makes the band 0.65 eV wide at half its height in the cold, and 0.71 eV at 300 K. The two states' parabolas cross 0.32 eV up, which is the classical barrier to capture without light. Any error in HSE06's gap passes into these energies. Stiff modes rule the phonons' mean energy, so the Huang–Rhys factor is a lower bound. The electron is taken from its band's edge, though by this method it first traps itself in this crystal, by 1.10 eV, which would lower the zero-phonon line by as much. In our tests in GaN, this method's emission peaks were 0.15 to 0.9 eV too low.", "By this method a hole also traps itself in the perfect crystal, by 0.71 eV, so no more than the rest of its depth binds it to the defect.", "O₂ is taken as no richer than at 1000 K and 1 bar, and all else is at 0 K. With the Fermi level less than 0.39 eV below the conduction-band bottom its energy is below zero, so it would form until it had pushed the Fermi level back.", "With two or more holes, this defect may have a lower structure than the search found, since two O atoms can then bond, and not every pair was tried. So the values that this is likeliest to change aren't given, and the others are for the structures that were found.", "The remaining notes are on the crystal's structure and ground state.", "Learned potentials relaxed some other structures of this formula and put them higher, and DFT didn't calculate them, so one may still be lower."]}, "run_times": {"this_property": ["Our DFT code, r²SCAN single point (32 atoms, 24 k-points): 14 s on 4 vCPUs (Intel Xeon).", "Our DFT code, HSE06 single point (32 atoms, 45 k-points): 3.2 min on 16 vCPUs (Intel Xeon).", "Our DFT code, r²SCAN single point with band energies (32 atoms, 54 k-points, bands at 4 k-points): 7 s on 16 vCPUs (AMD EPYC).", "Our DFT code, r²SCAN DFPT Γ-point phonons, permittivity and Born charges with their ground state (32 atoms, 24 k-points, further k-points of its own for the field's response): 2.3 min on 16 vCPUs (Intel Xeon).", "pydefect, finite-size charge corrections, 16 runs: 2 to 4 s each on 4 vCPUs, summing to 45 s.", "Our DFT code, r²SCAN single point, 5 runs (64 atoms, 1 k-point): from 15 s to 52 s (spin-polarised) on 4 vCPUs (Intel Xeon), summing to 2.6 min.", "Our DFT code, r²SCAN single point with band energies (32 atoms, 54 k-points, bands at 12 k-points): 77 s on 4 vCPUs (Intel Xeon).", "Its runs, timed or not, include those on the perfect crystal, and any on an element, but not those behind its hull of competing phases."]}}